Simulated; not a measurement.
{"material": "amorphous SiO₂/largely crystalline HfO₂ with an oxide layer of 50% Nb and 50% Tb", "family": "dipole layers between amorphous silica and largely crystalline hafnia", "design": {"dopant": "Nb", "codopant": "Tb", "share": 50}, "added_cations_1e14_per_cm2": {"Nb": 3.63, "Tb": 3.63}, "method": "Learned potentials made this structure. NEP89 quenched the two films, and PET-MAD relaxed them, and then, with every mass set to 25 u, melted the middle of the stack at 5000 K, held it at 3200 K for 4.5 ps, cooled it to 1400 K in 9 ps and then to 100 K, and relaxed it. r²SCAN in our DFT code at 500 eV (PAW, Γ point, dipole correction) then relaxed it for up to 12 steps, towards 0.12 eV/Å. Atoms tagged 0 stayed where the potentials put them, and those tagged 2 moved as one body. The undoped stacks' and crystalline oxides' values were calculated beforehand in our DFT code, with the same PAW files. A threshold shift is the vacuum step of a blank, which is the same stack with a layer of HfO₂, less this stack's. The learned potential is poor for open 4f shells, so it melted Y in place of Tb, and only the DFT relaxation tells the two apart. There Tb is trivalent, with its 4f electrons held in the core, so their levels are left out of the gap.", "check_against_measurements": "This method missed its check: for six elements, differences between mean shifts were 0.32 V off, where 0.25 was allowed and predicting no change gives 0.44. That supports a large change's direction, and not its size. The other quantities are unchecked. No measured shift was compared for Nb. No measured shift was compared for Tb.", "limits": "There is no silicon channel, gate metal or fixed charge, and the layer was put at the interface by hand. The potentials have no explicit long-range electrostatics. PET-MAD's energies favour large dipoles more than r²SCAN's do, so it probably exaggerates differences between layers. The slab's free faces can set its gap. The melt's height is fixed by an assumed volume for each oxide, which the added thickness mostly repeats.", "note": "This is one small glass. Its step scatters from glass to glass by 0.6 to 1.2 V, depending on the layer, so only the mean of many is a prediction. A state's shares are as our DFT code divides it among the atoms, and another division would give other shares.", "caution": "Some of these results are doubtful; see the notes after them.", "zero_of_the_shifts": "The blank only adds HfO₂ to HfO₂, which should shift nothing, yet its vacuum step lies 0.26 ± 0.05 V from that of the stack with no layer, for an unknown cause. So the zero of these shifts is unsure by about that much, and those from the blank were mostly more negative than the measured ones. This layer's mean shift is negative from the blank and positive from the stack with no layer, so the calculation doesn't show which way it moves a threshold.", "threshold_shift_of_all_cells_V": {"mean": -0.138, "standard_error": 0.072, "cells": 128, "mean_from_the_stack_with_no_layer": 0.127}, "r2SCAN": {"vacuum_step_hafnia_less_silica_eV": 0.231, "slab_gap_eV": 3.094, "highest_filled_state_shares": {"O": 0.94, "Si": 0.0, "Hf": 0.05, "Tb": 0.0, "Nb": 0.01}, "lowest_empty_state_shares": {"O": 0.32, "Si": 0.0, "Hf": 0.03, "Tb": 0.0, "Nb": 0.64}, "threshold_shift_V": -1.115, "largest_force_left_eV_per_angstrom": 0.052, "dopants": {"Nb": {"effective_coordination_number": 4.49, "oxygen_bond_angstrom": 1.897, "share_of_its_oxygens_on_Si": 0.0, "share_of_its_oxygens_on_Hf": 0.71}, "Tb": {"effective_coordination_number": 4.68, "oxygen_bond_angstrom": 2.234, "share_of_its_oxygens_on_Si": 0.29, "share_of_its_oxygens_on_Hf": 0.53}}, "Si_O_Si_bridges": 44, "oxygens_on_one_Si": 7, "O_O_bonds": 0}, "structure_from_the_learned_potentials": {"cell_angstrom": [10.5, 10.5, 30.0], "elements": "O Si O O O O Si O O O Si O O Si O O Si Si Si O O Si O O O Si Si O Si O O O Si O O Si Si O O Si O Si O Si O O O O Si Si O O Si O O Si O O Si O O O O O O O Si O O O Si O O O Hf O O O O O Hf O O Hf O O Hf O O O Hf O O O Hf O O O Hf O Hf O O O O O O O O O O O Hf O O Hf Hf Hf O O Hf O O Hf Hf Hf Hf Hf Hf Hf O O O Hf Hf Hf O O O O O O Hf O Tb O O O O O O Nb Nb Tb O Nb O O Tb O O O O O O Tb Nb O", "tags": "010010001011001101110100101100110100100110001000000100100001011101101111112212221112112212212112212111222112122222112122222121222111111121111212111111111111111111111111", "positions_angstrom": [[7.891, 5.193, 6.602], [9.24, 2.0, 10.873], [6.822, 0.282, 8.331], [1.609, 0.13, 8.282], [1.995, 1.407, 10.483], [0.536, 1.276, 6.16], [8.693, 3.921, 7.266], [8.406, 7.182, 8.303], [3.926, 1.373, 12.19], [0.491, 7.145, 8.195], [8.861, 4.808, 10.342], [7.815, 1.817, 10.131], [2.058, 3.404, 5.652], [9.74, 7.282, 9.242], [9.869, 6.045, 10.284], [6.523, 8.58, 10.344], [4.563, 2.6, 8.54], [0.054, 8.334, 11.786], [8.192, 8.069, 13.609], [7.438, 5.395, 10.829], [5.439, 8.671, 8.035], [9.727, 0.188, 13.443], [3.94, 5.146, 5.513], [1.858, 6.798, 5.922], [2.535, 5.24, 9.903], [4.308, 0.776, 6.212], [5.854, 5.182, 11.022], [0.252, 9.75, 12.601], [6.03, 9.64, 9.185], [7.02, 7.79, 6.129], [4.536, 9.119, 12.052], [6.263, 0.602, 12.516], [7.302, 1.797, 8.598], [9.982, 8.564, 10.221], [4.41, 7.724, 5.767], [0.564, 7.515, 6.599], [5.736, 8.077, 11.713], [9.622, 7.086, 5.971], [4.414, 2.258, 5.463], [3.009, 2.39, 11.26], [9.243, 1.254, 12.299], [1.221, 1.483, 9.084], [6.127, 2.892, 8.638], [3.434, 6.524, 6.249], [3.273, 5.529, 14.052], [3.928, 3.719, 7.586], [5.436, 10.142, 5.854], [4.317, 1.161, 7.803], [8.194, 6.815, 6.722], [3.628, 3.622, 5.997], [8.135, 2.38, 7.314], [9.303, 7.624, 12.55], [0.884, 2.815, 6.581], [3.536, 6.479, 7.859], [10.196, 1.537, 9.632], [1.424, 10.497, 6.66], [8.848, 4.271, 8.826], [2.868, 0.084, 5.924], [5.616, 8.594, 6.418], [9.404, 3.586, 11.248], [0.703, 9.109, 6.341], [5.072, 6.575, 11.546], [2.425, 3.562, 12.111], [5.059, 0.133, 10.078], [10.112, 3.799, 6.492], [3.928, 2.846, 9.966], [3.73, 5.336, 8.944], [1.507, 2.741, 8.097], [5.222, 5.18, 9.485], [6.742, 7.998, 12.932], [4.963, 0.173, 11.715], [1.361, 7.453, 11.863], [6.403, 8.822, 20.462], [4.695, 8.872, 18.4], [10.078, 0.724, 23.008], [8.33, 10.108, 22.721], [7.92, 6.771, 18.817], [6.578, 9.786, 24.532], [8.329, 7.384, 22.529], [8.325, 2.134, 22.521], [8.274, 0.341, 16.121], [5.019, 3.743, 18.781], [4.797, 0.912, 18.943], [4.827, 8.638, 24.11], [10.036, 6.394, 20.874], [9.83, 0.922, 20.753], [1.326, 8.64, 24.113], [1.326, 4.862, 22.723], [3.112, 1.027, 20.839], [4.827, 10.109, 22.718], [8.326, 3.385, 24.107], [8.408, 9.518, 19.235], [8.328, 4.859, 22.721], [5.602, 7.419, 16.034], [8.348, 7.771, 20.491], [3.078, 2.093, 24.477], [3.082, 7.344, 24.486], [10.18, 8.834, 20.774], [6.577, 5.973, 23.012], [10.151, 3.439, 20.536], [6.457, 10.173, 18.837], [6.723, 1.048, 20.63], [4.825, 4.861, 22.722], [6.574, 7.345, 24.48], [6.576, 2.093, 24.475], [3.033, 6.194, 20.842], [4.85, 6.374, 18.919], [4.823, 7.386, 22.526], [3.059, 8.752, 20.465], [4.825, 2.135, 22.521], [10.073, 2.092, 24.48], [1.326, 10.11, 22.72], [3.076, 0.724, 23.006], [1.324, 7.388, 22.531], [3.594, 5.434, 17.046], [8.346, 2.581, 20.437], [8.328, 8.638, 24.112], [3.187, 4.832, 19.129], [3.076, 9.786, 24.533], [1.323, 2.137, 22.523], [4.826, 3.385, 24.107], [10.079, 9.784, 24.536], [10.074, 7.342, 24.489], [1.252, 7.488, 20.426], [10.076, 5.975, 23.015], [1.406, 2.56, 20.39], [1.325, 3.388, 24.109], [6.579, 0.722, 23.005], [3.076, 5.976, 23.014], [7.701, 7.126, 16.746], [1.148, 8.926, 18.782], [3.205, 3.568, 20.707], [6.596, 3.637, 20.834], [6.703, 5.084, 19.243], [4.762, 7.689, 20.49], [4.947, 2.347, 20.418], [6.576, 4.534, 24.535], [6.592, 6.312, 20.931], [1.589, 6.278, 18.723], [8.492, 9.67, 14.039], [7.924, 3.543, 18.708], [10.076, 4.533, 24.537], [3.027, 10.338, 19.019], [3.075, 4.534, 24.537], [6.437, 3.085, 16.91], [7.323, 9.193, 16.895], [9.78, 7.485, 16.977], [1.895, 3.425, 18.504], [2.634, 7.956, 16.479], [7.281, 1.897, 15.19], [7.214, 1.15, 17.684], [4.278, 7.349, 17.18], [10.204, 10.168, 19.31], [5.854, 2.436, 13.527], [8.207, 7.092, 14.849], [3.156, 4.38, 15.434], [2.749, 0.324, 17.136], [4.8, 3.365, 15.315], [2.569, 5.745, 12.025], [6.844, 5.275, 17.082], [5.573, 4.005, 12.036], [1.168, 5.567, 15.922], [10.084, 0.834, 14.878], [1.235, 0.987, 19.109], [9.803, 0.443, 17.488], [1.199, 1.618, 16.826], [1.028, 6.948, 17.006], [1.969, 3.027, 15.347]]}, "structure_after_r2SCAN": {"cell_angstrom": [10.5, 10.5, 30.0], "elements": "O Si O O O O Si O O O Si O O Si O O Si Si Si O O Si O O O Si Si O Si O O O Si O O Si Si O O Si O Si O Si O O O O Si Si O O Si O O Si O O Si O O O O O O O Si O O O Si O O O Hf O O O O O Hf O O Hf O O Hf O O O Hf O O O Hf O O O Hf O Hf O O O O O O O O O O O Hf O O Hf Hf Hf O O Hf O O Hf Hf Hf Hf Hf Hf Hf O O O Hf Hf Hf O O O O O O Hf O Tb O O O O O O Nb Nb Tb O Nb O O Tb O O O O O O Tb Nb O", "tags": "010010001011001101110100101100110100100110001000000100100001011101101111112212221112112212212112212111222112122222112122222121222111111121111212111111111111111111111111", "positions_angstrom": [[7.891, 5.193, 6.602], [9.255, 1.999, 10.838], [6.822, 0.282, 8.331], [1.609, 0.13, 8.282], [1.958, 1.434, 10.498], [0.536, 1.276, 6.16], [8.693, 3.921, 7.266], [8.406, 7.182, 8.303], [3.916, 1.33, 12.178], [0.491, 7.145, 8.195], [8.893, 4.809, 10.336], [7.814, 1.838, 10.124], [2.058, 3.404, 5.652], [9.74, 7.282, 9.242], [9.903, 6.042, 10.273], [6.574, 8.598, 10.325], [4.563, 2.6, 8.54], [0.136, 8.375, 11.711], [8.309, 8.067, 13.558], [7.474, 5.409, 10.8], [5.439, 8.671, 8.035], [9.82, 0.195, 13.375], [3.94, 5.146, 5.513], [1.858, 6.798, 5.922], [2.556, 5.191, 9.873], [4.308, 0.776, 6.212], [5.89, 5.189, 10.983], [0.352, 9.788, 12.516], [6.03, 9.64, 9.185], [7.02, 7.79, 6.129], [4.597, 9.089, 12.066], [6.288, 0.589, 12.472], [7.302, 1.797, 8.598], [9.985, 8.589, 10.176], [4.41, 7.724, 5.767], [0.564, 7.515, 6.599], [5.81, 8.074, 11.701], [9.622, 7.086, 5.971], [4.414, 2.258, 5.463], [3.016, 2.375, 11.274], [9.27, 1.235, 12.242], [1.221, 1.483, 9.084], [6.127, 2.892, 8.638], [3.434, 6.524, 6.249], [3.51, 5.611, 13.95], [3.928, 3.719, 7.586], [5.436, 10.142, 5.854], [4.317, 1.161, 7.803], [8.194, 6.815, 6.722], [3.628, 3.622, 5.997], [8.135, 2.38, 7.314], [9.429, 7.634, 12.504], [0.884, 2.815, 6.581], [3.536, 6.479, 7.859], [10.177, 1.532, 9.575], [1.424, 10.497, 6.66], [8.848, 4.271, 8.826], [2.868, 0.084, 5.924], [5.616, 8.594, 6.418], [9.436, 3.58, 11.227], [0.703, 9.109, 6.341], [5.134, 6.585, 11.501], [2.454, 3.56, 12.12], [5.032, 0.1, 10.07], [10.112, 3.799, 6.492], [3.928, 2.812, 9.963], [3.75, 5.322, 8.924], [1.507, 2.741, 8.097], [5.248, 5.182, 9.446], [6.858, 7.978, 12.877], [4.969, 0.149, 11.714], [1.462, 7.524, 11.724], [6.579, 8.962, 20.356], [4.883, 9.004, 18.281], [10.266, 0.877, 22.895], [8.518, 10.261, 22.608], [8.128, 6.892, 18.717], [6.766, 9.939, 24.42], [8.517, 7.537, 22.416], [8.514, 2.287, 22.409], [8.443, 0.434, 16.061], [5.196, 3.873, 18.682], [5.002, 1.058, 18.822], [5.015, 8.791, 23.997], [10.224, 6.541, 20.75], [10.033, 1.066, 20.632], [1.514, 8.793, 24.001], [1.514, 5.014, 22.611], [3.309, 1.172, 20.713], [5.015, 10.262, 22.606], [8.515, 3.538, 23.995], [8.604, 9.632, 19.146], [8.516, 5.012, 22.608], [5.788, 7.58, 15.924], [8.55, 7.908, 20.39], [3.266, 2.246, 24.364], [3.27, 7.497, 24.373], [10.39, 8.981, 20.678], [6.765, 6.126, 22.9], [10.334, 3.578, 20.423], [6.649, 10.304, 18.764], [6.908, 1.188, 20.527], [5.013, 5.014, 22.609], [6.762, 7.498, 24.368], [6.764, 2.246, 24.362], [3.221, 6.341, 20.722], [5.028, 6.507, 18.808], [5.011, 7.538, 22.413], [3.243, 8.895, 20.338], [5.013, 2.288, 22.408], [10.262, 2.245, 24.367], [1.515, 10.263, 22.608], [3.265, 0.877, 22.894], [1.512, 7.54, 22.418], [3.783, 5.55, 16.94], [8.534, 2.723, 20.328], [8.517, 8.79, 23.999], [3.36, 4.96, 19.02], [3.264, 9.939, 24.421], [1.512, 2.29, 22.411], [5.014, 3.538, 23.994], [10.267, 9.937, 24.424], [10.262, 7.495, 24.377], [1.445, 7.618, 20.31], [10.265, 6.128, 22.902], [1.578, 2.682, 20.283], [1.513, 3.54, 23.997], [6.767, 0.875, 22.893], [3.264, 6.128, 22.901], [7.868, 7.248, 16.682], [1.325, 9.033, 18.646], [3.374, 3.708, 20.598], [6.781, 3.781, 20.724], [6.882, 5.224, 19.147], [4.941, 7.822, 20.383], [5.12, 2.489, 20.315], [6.764, 4.686, 24.422], [6.777, 6.46, 20.815], [1.763, 6.395, 18.604], [8.61, 9.668, 13.974], [8.12, 3.697, 18.599], [10.264, 4.686, 24.424], [3.233, 10.477, 18.899], [3.263, 4.686, 24.424], [6.606, 3.201, 16.852], [7.488, 9.31, 16.824], [9.967, 7.637, 16.829], [2.075, 3.539, 18.383], [2.825, 8.066, 16.351], [7.42, 1.956, 15.102], [7.468, 1.28, 17.633], [4.466, 7.483, 17.069], [10.404, 10.284, 19.205], [5.958, 2.449, 13.503], [8.347, 7.074, 14.781], [3.315, 4.499, 15.354], [2.949, 0.46, 17.016], [4.936, 3.437, 15.264], [2.599, 5.754, 11.995], [6.986, 5.414, 16.995], [5.603, 3.992, 11.963], [1.358, 5.705, 15.793], [10.208, 0.875, 14.775], [1.434, 1.096, 19.003], [9.998, 0.537, 17.386], [1.371, 1.752, 16.736], [1.21, 7.082, 16.893], [2.119, 3.159, 15.224]]}, "notes_on_the_results": {"known_limit": "Where our DFT code holds a lanthanide's 4f shell in the core, it uses pslibrary's PAW files with an added f projector. That projector was set by agreement with VASP, so a repeat in VASP isn't wholly independent. "}, "run_times": ["melt and quench of 2 cells with the learned potential PET-MAD, 64 runs (168 atoms): 2,110 to 5,756 s each on 4 vCPUs (AMD EPYC, Intel Xeon).", "r²SCAN relaxation in our DFT code, 128 runs (168 atoms): 141 to 1,227 s each on 16 vCPUs (AMD EPYC, Intel Xeon).", "HSE06 single point in our DFT code, 4 runs (168 atoms): 643 to 1,823 s each on 16 vCPUs (AMD EPYC, Intel Xeon)."]}